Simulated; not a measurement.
{"formula": "ZrSe2", "space_group": "P-3m1", "property": "band gap's change with temperature", "method": {"name": "the non-adiabatic theory of Allen, Heine and Cardona, with r²SCAN's electrons and harmonic phonons from displaced atoms in a supercell", "program": "VASP 6.6.1, with our DFT code for the Born charges, the electronic permittivity and the expansion's effect on the gap; UPET 0.3.1 for the learned potentials; phonopy 4.13.0 to test the phonons; and our own scripts for the force constants, the longest polar waves, Fröhlich's estimate and the expansion", "known_error": "In our tests on tetrahedral group IV, III–V and II–VI semiconductors, 12 slopes near 300 K were typically 12% off measurement, mostly too gentle, and 15 zero-point shifts 40% off (most against the values in Miglio et al., arXiv:2011.12765), mostly too large in size, but other crystals may err far more: in LiH the method missed nearly all of the gap's measured fall from 0 to 300 K."}, "notes": ["Each shift, and each change of the cell, is from the static crystal, whose atoms are at rest. A band edge's shift is positive upward in energy. The edges' wave vectors are the ground state's, and a real or warm crystal may order its valleys otherwise. Excitons, spin–orbit coupling and the phonons' anharmonicity are left out.", "The thermal expansion is by the quasi-harmonic approximation to first order, in the learned potential PET-OMAD, on a structure that the potential relaxed and DFT didn't. Its strains are put on the cell that is given, and DFT gives their effect on the gap.", "That expansion may be far off, as the learned potential that gives it has no dispersion, which layers, chains and molecules need.", "The phonons were calculated in one supercell, of 54 atoms and with one wave vector for its electrons, and interpolated to a mesh of 32×32×20, with a correction for longer polar waves.", "A broadening of the levels by 20 meV leaves the polar phonons' part of the slope unsure by about 20%, and usually too steep.", "The vibrations are calculated without rVV10, in the cell that was relaxed with it.", "In our tests on layered HfS₂ and MoSe₂, the gap's fall from 0 to 300 K at a fixed lattice was a fifth and a half of the measured one (PMC9502516 and PMC8978178), and the expansion made both misses larger.", "Fröhlich's binding, αħω, is what the field of the polar phonons alone would give a carrier at its band edge, and is only for comparison. Its mass is the square of the mean of √m over directions and over the edge's bands, a polar phonon's energy from the edge."], "caution": "Some of these results are doubtful; see the notes after them.", "values": {"slope_at_300_K_meV_per_K": null, "zero_point_shift_meV": null, "shift_at_300_K_meV": null, "change_from_0_to_300_K_meV": null, "band_gap_at_300_K_in_r²SCAN+rVV10_eV": null, "by_vibrations_at_a_fixed_lattice": {"slope_at_300_K_meV_per_K": -0.05, "zero_point_shift_meV": -59, "shift_at_300_K_meV": -56}, "valence_edge_at_a_fixed_lattice": {"at": "Γ", "slope_at_300_K_meV_per_K": 0.01, "zero_point_shift_meV": 31, "shift_at_300_K_meV": 25}, "conduction_edge_at_a_fixed_lattice": {"at": "L", "slope_at_300_K_meV_per_K": -0.04, "zero_point_shift_meV": -28, "shift_at_300_K_meV": -30}, "frohlich_coupling": {"hole": 1.5, "electron": 1.1}, "frohlich_binding_meV": {"hole": 43, "electron": 31}, "frohlich_mass_m_e": {"hole": 1.2, "electron": 0.65}, "mean_electronic_permittivity": 10.6, "mean_static_permittivity": 35.9, "mean_polar_phonon_meV": 28, "mean_phonon_meV": 18, "rms_displacement_along_one_axis_pm": {"Se": {"0 K": 4.2, "300 K": 9.7}, "Zr": {"0 K": 4.2, "300 K": 10.5}}}, "structure": {"cell": {"a": 3.788, "c": 6.183}, "sites": [["Zr", "1a", 0, 0, 0], ["Se", "2d", "1/3", "2/3", 0.2537]], "relaxed_in": "r²SCAN+rVV10", "starting_structure": "a calculated one from the Materials Project"}, "ground_state": {"method": "r²SCAN+rVV10", "program": "our DFT code", "energy_above_hull_meV_per_atom": 0, "band_gap_eV": 0.59, "magnetic_order": "none"}, "notes_on_the_results": {"notes": ["The expansion changes the volume by +0.46% at 0 K and +1.90% at 300 K, by which temperature it has changed a by +0.29% and c by +1.31%.", "That would move the gap by +23 meV at 0 K and +101 meV at 300 K, with a slope of +0.133 meV/K.", "With that expansion the gap's shifts at 0 and 300 K would be −36 and +46 meV, with a slope of +0.083 meV/K. Those totals are too unsure to be among the values, and the shifts at a fixed lattice aren't those of a real crystal.", "Halving that mesh moves the shifts at 0 and 300 K by 9 and 6 meV, and the slope by 0.08 meV/K, so they are rough.", "In VASP's runs for the vibrations, the gap between the wave vectors of the ground state's edges is 0.62 eV before any shift.", "The modes that slide and bend the layers are therefore rough, and so is the slope, which they feed.", "The remaining notes are on the crystal's structure and ground state.", "At its size, the gap in r²SCAN+rVV10 is typically 20 to 40% too narrow, by our tests, and can be under half the real one."]}, "run_times": {"this_property": ["Our DFT code, r²SCAN single point (3 atoms, 320 k-points): 4 s on 4 vCPUs (Intel Xeon).", "Our DFT code, r²SCAN DFPT permittivity and Born charges with their ground state (3 atoms, 320 k-points, 1,568-point k-mesh for the field's response in a reduced basis): 4.8 min on 4 vCPUs (Intel Xeon).", "The learned potential PET-OMAD, relaxation, and quasi-harmonic phonons in supercells (3-atom unit cell): 43 s on 4 vCPUs (Intel Xeon).", "Our DFT code, r²SCAN+rVV10 single point, 4 runs (3 atoms, 576 k-points): 9 s each on 4 vCPUs (Intel Xeon), summing to 36 s.", "Our DFT code, r²SCAN+rVV10 single point with band energies, 4 runs (3 atoms, 320 k-points, bands at 38 k-points): 5 s each on 4 vCPUs (Intel Xeon), summing to 20 s."]}}